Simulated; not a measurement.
{"formula": "AgZn2AlSe4", "space_group": "I-42m", "property": "point defect", "of": {"defect": "Ag on Zn's site"}, "method": {"name": "HSE06 supercell at one k-point, with the atoms held where r²SCAN left them after a search in PBEsol, and corrected for its size", "program": "VASP 6.6.1, with our DFT code for the band gap and the permittivities, and pydefect 0.10.1 for the correction"}, "notes": ["Charges from +3 to −3 were calculated, in a supercell of 48 atoms whose images lie 10.8 Å apart. There, at one mean-value k-point, away from Γ, VASP relaxed 20 defect structures with PBEsol, and then, with r²SCAN, the best at each charge that the defect held. A relaxation stops, often at its first step in the second functional, once it is predicted to gain under 4 meV more in the first or 8 meV in the second, and that gain is counted. One that runs out of steps may have up to 50 meV left. The size correction (after Kumagai and Oba) uses a static permittivity of 9.0 to 9.3 by axis.", "Where Ag has a partly filled d or f shell, its levels are less sure, since its structures and spins come from semilocal functionals, and a hybrid too can misplace such a shell.", "Each charge's spin was chosen at a k-point that splits degenerate levels, and in PBEsol unless another came close there, so a higher one may be the true one. Only the nearest neighbours are listed, so longer bonds may be left out.", "The remaining notes are on the crystal's structure and ground state.", "r²SCAN puts Cu's and Ag's filled d levels too high, so such a compound's gap is typically 0.6 to 1.1 eV too narrow, and can close."], "caution": "Some of these results are doubtful; see the notes after them.", "values": {"host_band_gap_eV": 2.21, "stable_charges": [0, -1], "further_charges_may_be_stable": true, "transition_levels": [{"charges": "0/-1", "above_valence_band_eV": 0.49, "below_conduction_band_eV": 1.72}]}, "structure": {"cell": {"a": 5.813, "c": 11.202}, "sites": [["Ag", "2a", 0, 0, 0], ["Zn", "4d", 0, 0.5, 0.25], ["Al", "2b", 0, 0, 0.5], ["Se", "8i", 0.2328, 0.2328, 0.3714]], "relaxed_in": "r²SCAN", "starting_structure": "a calculated one, made by putting other elements into a structure from the Materials Project or the Crystallography Open Database and relaxing it with the learned potential PET-OMat"}, "ground_state": {"method": "r²SCAN", "program": "our DFT code", "energy_above_hull_meV_per_atom": 10, "magnetic_order": "none"}, "notes_on_the_results": {"notes": ["VASP then ran HSE06 on three of the defect's structures and on the perfect cell, with the atoms held. Those are the states that were stable in r²SCAN or might become so, with any other spin that lay lowest in PBEsol but that neither of the two could hold, and the hybrid hasn't tested any other charge. The valence-band top is the perfect cell's highest level, moved by r²SCAN's step from its k-point to the true top, and the gap of 2.2 eV is HSE06's by our DFT code.", "A charge of +1 isn't counted, since its last carriers may belong to the host, and stay near the defect only in so small a cell. But it may be a real state of the defect.", "As the Fermi level rises through the gap, the defect's charge seems to go from +1 to 0, then −1. (+1/0) isn't settled, and came out 0.02 eV above the valence-band top and 2.19 eV below the conduction-band bottom. (0/−1) lies 0.49 eV above the valence-band top and 1.72 eV below the conduction-band bottom.", "Counting from the valence-band top, the study from r²SCAN's energies, in the same gap, has (0/−1) at 0.73 eV.", "At a charge of −1, it has 4 Se at 2.62 Å, where Zn had 4 Se at 2.47 Å. At a charge of 0, with one unpaired electron and 64% of the atoms' spin on five Se and one Ag, it has 4 Se at 2.61 Å, where Zn had 4 Se at 2.47 Å. At a charge of +1, with two unpaired electrons and 64% of the atoms' spin on six Se and two Ag, it has 4 Se at 2.61 Å, where Zn had 4 Se at 2.47 Å."], "on_the_method": {"known_error": "This sort of defect wasn't checked systematically, but donors' levels deeper than 0.1 eV were 0.3 eV from measured ones on average, and anion vacancies' 0.5 eV."}}, "run_times": {"this_property": ["Our DFT code, r²SCAN single point (8 atoms, 75 k-points): 8 s on 4 vCPUs (Intel Xeon Platinum 8488C).", "Our DFT code, HSE06 single point with band energies (8 atoms, 75 k-points, bands at 3 k-points): 44 s on 16 vCPUs (Intel Xeon).", "Our DFT code, r²SCAN single point with band energies (8 atoms, 5×5×5 k-mesh, bands at 4 k-points): 10 s on 4 vCPUs (Intel Xeon).", "Our DFT code, r²SCAN DFPT Γ-point phonons, permittivity and Born charges with their ground state (8 atoms, 75 k-points, 7×7×7 k-mesh for the density and further k-points of its own for the field's response): 45 s on 16 vCPUs (AMD EPYC).", "pydefect, finite-size charge corrections, 30 runs: 2 to 3 s each on 4 vCPUs (AMD EPYC), summing to 63 s.", "Its runs, timed or not, include those on the perfect crystal, and the semilocal search for the defect's structures."]}}